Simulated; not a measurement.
{"material": "amorphous SiO₂/largely crystalline HfO₂ with an oxide layer of 50% Ba and 50% W", "family": "dipole layers between amorphous silica and largely crystalline hafnia", "design": {"dopant": "Ba", "codopant": "W", "share": 50}, "added_cations_1e14_per_cm2": {"Ba": 3.63, "W": 3.63}, "method": "Learned potentials made this structure. NEP89 quenched the two films, and PET-MAD relaxed them, and then, with every mass set to 25 u, melted the middle of the stack at 5000 K, held it at 3200 K for 4.5 ps, cooled it to 1400 K in 9 ps and then to 100 K, and relaxed it. r²SCAN at 500 eV (PAW, Γ point, dipole correction) then relaxed it for up to 12 steps, towards 0.12 eV/Å. Atoms tagged 0 stayed where the potentials put them, and those tagged 2 moved as one body. The undoped stacks' and crystalline oxides' values were calculated beforehand in the DFT code, with the same PAW files. A threshold shift is the vacuum step of a blank, which is the same stack with a layer of HfO₂, less this stack's.", "check_against_measurements": "This method missed its check: for six elements, differences between mean shifts were 0.32 V off, where 0.25 was allowed and predicting no change gives 0.44. That supports a large change's direction, and not its size. The other quantities are unchecked. No measured shift was compared for Ba. No measured shift was compared for W.", "limits": "There is no silicon channel, gate metal or fixed charge, and the layer was put at the interface by hand. The potentials have no explicit long-range electrostatics. PET-MAD's energies favour large dipoles more than r²SCAN's do, so it probably exaggerates differences between layers. The slab's free faces can set its gap. The melt's height is fixed by an assumed volume for each oxide, which the added thickness mostly repeats.", "note": "This is one small glass. Its step scatters from glass to glass by 0.6 to 1.2 V, depending on the layer, so only the mean of many is a prediction. A state's shares are as the DFT code divides it among the atoms, and another division would give other shares.", "zero_of_the_shifts": "The blank only adds HfO₂ to HfO₂, which should shift nothing, yet its vacuum step lies 0.26 ± 0.05 V from that of the stack with no layer, for an unknown cause. So the zero of these shifts is unsure by about that much, and those from the blank were mostly more negative than the measured ones.", "threshold_shift_of_all_cells_V": {"mean": -0.804, "standard_error": 0.086, "cells": 128, "mean_from_the_stack_with_no_layer": -0.54}, "r2SCAN": {"vacuum_step_hafnia_less_silica_eV": -0.312, "slab_gap_eV": 2.863, "highest_filled_state_shares": {"O": 0.92, "Si": 0.0, "Hf": 0.04, "Ba": 0.04, "W": 0.0}, "lowest_empty_state_shares": {"O": 0.42, "Si": 0.03, "Hf": 0.0, "Ba": 0.01, "W": 0.54}, "threshold_shift_V": -1.181, "largest_force_left_eV_per_angstrom": 0.387, "dopants": {"Ba": {"effective_coordination_number": 5.16, "oxygen_bond_angstrom": 2.715, "share_of_its_oxygens_on_Si": 0.17, "share_of_its_oxygens_on_Hf": 0.56}, "W": {"effective_coordination_number": 4.29, "oxygen_bond_angstrom": 1.819, "share_of_its_oxygens_on_Si": 0.26, "share_of_its_oxygens_on_Hf": 0.47}}, "Si_O_Si_bridges": 43, "oxygens_on_one_Si": 10, "O_O_bonds": 0}, "HSE06_on_that_structure": {"vacuum_step_hafnia_less_silica_eV": -0.399, "slab_gap_eV": 3.935}, "structure_from_the_learned_potentials": {"cell_angstrom": [10.5, 10.5, 30.0], "elements": "O Si Si O O Si Si O O Si O O Si O O O O O Si O O O O O O O O O Si O O Si O O O Si Si O O O Si O O O Si O O Si O O Si Si Si O Si O O O O Si O O Si Si Si O Si Si O O O O Hf Hf O Hf Hf O O O Hf Hf O O O O O O O O O O Hf O O O Hf Hf Hf O O O O O O Hf O Hf O O O O O O O O O Hf Hf Hf O O O Hf O O O Hf O O Hf Hf Hf O O Hf O O Hf O O Hf O Hf Ba O Ba Ba O O O O W O W O Ba O W O O O O O O W O O", "tags": "100010111110100100110000101010101110111100001000010111000110101000100110121112112212122212122221121221112221121211222221211111121211212222111122111111111111111111111111", "positions_angstrom": [[10.257, 0.087, 9.92], [2.773, 7.508, 6.092], [5.548, 6.995, 6.896], [3.584, 1.217, 7.837], [2.155, 1.177, 10.14], [3.217, 6.475, 8.602], [9.495, 5.644, 10.487], [5.746, 5.132, 10.372], [4.579, 0.233, 9.948], [2.079, 9.525, 13.107], [8.49, 2.248, 9.492], [2.497, 7.604, 7.691], [5.966, 10.001, 10.371], [8.548, 8.969, 5.934], [0.393, 4.509, 6.67], [2.67, 2.256, 13.535], [6.854, 7.806, 7.408], [10.115, 5.268, 9.033], [3.581, 1.424, 9.43], [2.125, 8.085, 12.234], [9.142, 8.653, 8.504], [6.147, 5.694, 6.134], [2.276, 0.732, 5.704], [8.913, 0.657, 7.471], [0.3, 6.347, 11.278], [10.33, 0.14, 5.326], [1.028, 10.416, 12.214], [8.212, 4.478, 7.377], [0.788, 0.841, 10.921], [4.796, 1.503, 5.554], [9.082, 4.268, 11.21], [2.027, 4.667, 6.624], [2.812, 6.622, 10.181], [7.432, 7.518, 12.579], [6.17, 2.556, 10.498], [0.05, 9.358, 8.924], [5.398, 3.739, 9.638], [3.525, 10.267, 13.244], [6.384, 0.115, 11.808], [2.042, 5.455, 17.95], [6.69, 4.342, 6.835], [7.545, 0.778, 5.21], [4.416, 7.71, 5.939], [2.776, 3.269, 6.214], [6.388, 1.752, 11.923], [5.593, 3.934, 7.977], [2.401, 5.958, 5.656], [9.656, 5.201, 7.486], [9.346, 6.672, 6.875], [10.485, 2.182, 11.319], [8.824, 0.057, 5.939], [3.91, 1.315, 13.804], [2.246, 4.439, 16.725], [0.96, 8.383, 9.807], [1.202, 10.078, 6.032], [2.55, 5.073, 8.112], [4.798, 6.534, 8.256], [8.097, 6.446, 10.384], [3.915, 3.008, 9.748], [6.364, 1.635, 5.967], [7.955, 2.136, 12.19], [6.475, 1.238, 7.55], [8.965, 2.678, 11.02], [3.366, 1.736, 6.321], [7.773, 1.135, 8.533], [0.888, 9.844, 7.622], [1.539, 7.383, 10.895], [8.456, 7.984, 7.2], [6.737, 3.186, 5.722], [9.614, 1.631, 17.679], [7.221, 10.381, 9.433], [1.851, 8.677, 5.438], [4.603, 0.592, 20.466], [4.629, 2.265, 24.364], [2.01, 8.904, 18.345], [6.967, 4.111, 17.618], [0.941, 5.558, 19.661], [2.878, 1.116, 24.788], [6.218, 9.928, 21.093], [7.194, 5.982, 18.156], [2.876, 10.182, 23.261], [6.381, 10.181, 23.259], [2.854, 2.969, 17.286], [4.628, 3.518, 22.782], [4.534, 0.784, 18.538], [6.381, 8.808, 24.729], [9.879, 8.807, 24.74], [8.14, 8.77, 22.777], [1.337, 9.214, 14.491], [2.876, 6.369, 24.789], [8.067, 3.661, 19.349], [4.629, 0.793, 22.973], [9.876, 4.927, 23.265], [8.128, 6.046, 22.969], [6.38, 1.116, 24.787], [5.98, 2.089, 20.972], [8.144, 9.29, 20.465], [4.628, 7.515, 24.361], [4.719, 2.148, 17.038], [1.12, 8.769, 22.777], [8.131, 3.52, 22.78], [2.992, 9.9, 21.053], [10.289, 4.45, 13.893], [9.916, 9.867, 21.27], [1.128, 0.796, 22.972], [2.875, 4.928, 23.267], [4.627, 6.043, 22.974], [1.211, 2.3, 20.976], [6.342, 4.915, 21.109], [6.38, 3.557, 24.735], [1.583, 7.28, 20.342], [8.131, 0.796, 22.969], [7.49, 7.442, 20.405], [9.711, 6.173, 18.743], [1.127, 3.518, 22.785], [2.874, 8.808, 24.729], [6.378, 6.368, 24.788], [8.131, 2.263, 24.362], [6.378, 4.929, 23.264], [1.095, 1.822, 17.878], [4.63, 8.768, 22.777], [9.768, 8.926, 19.052], [8.758, 9.994, 16.409], [7.997, 2.423, 20.888], [9.841, 2.058, 21.374], [1.199, 0.781, 19.559], [9.888, 5.107, 21.108], [8.13, 7.515, 24.36], [5.554, 3.889, 16.248], [9.874, 3.555, 24.739], [8.745, 7.708, 17.568], [1.036, 9.197, 20.213], [1.125, 7.516, 24.362], [1.586, 0.316, 16.647], [9.875, 6.364, 24.789], [9.879, 10.177, 23.262], [9.878, 1.112, 24.79], [1.126, 6.044, 22.973], [4.656, 3.723, 20.633], [0.167, 7.965, 16.537], [9.61, 1.823, 14.689], [8.174, 5.651, 20.127], [2.878, 3.558, 24.74], [1.128, 2.262, 24.367], [9.17, 8.89, 14.17], [5.176, 6.323, 12.566], [2.356, 4.498, 12.9], [4.416, 7.441, 20.555], [3.312, 2.157, 20.835], [6.884, 1.631, 17.208], [7.854, 7.476, 15.865], [0.985, 3.402, 19.372], [9.818, 3.442, 15.235], [0.721, 3.619, 16.476], [6.39, 6.813, 11.366], [3.035, 4.929, 21.016], [5.297, 6.552, 15.357], [3.231, 8.171, 16.083], [1.724, 8.944, 16.57], [5.268, 3.584, 18.738], [8.351, 4.068, 16.061], [5.223, 2.022, 12.992], [2.856, 5.022, 15.396], [4.398, 1.192, 15.347], [8.106, 0.783, 19.672], [8.151, 0.477, 17.755], [5.775, 8.362, 10.507], [7.393, 9.29, 18.369]]}, "structure_after_r2SCAN": {"cell_angstrom": [10.5, 10.5, 30.0], "elements": "O Si Si O O Si Si O O Si O O Si O O O O O Si O O O O O O O O O Si O O Si O O O Si Si O O O Si O O O Si O O Si O O Si Si Si O Si O O O O Si O O Si Si Si O Si Si O O O O Hf Hf O Hf Hf O O O Hf Hf O O O O O O O O O O Hf O O O Hf Hf Hf O O O O O O Hf O Hf O O O O O O O O O Hf Hf Hf O O O Hf O O O Hf O O Hf Hf Hf O O Hf O O Hf O O Hf O Hf Ba O Ba Ba O O O O W O W O Ba O W O O O O O O W O O", "tags": "100010111110100100110000101010101110111100001000010111000110101000100110121112112212122212122221121221112221121211222221211111121211212222111122111111111111111111111111", "positions_angstrom": [[10.246, 0.079, 9.918], [2.773, 7.508, 6.092], [5.548, 6.995, 6.896], [3.584, 1.217, 7.837], [2.162, 1.136, 10.106], [3.217, 6.475, 8.602], [9.464, 5.694, 10.458], [5.806, 5.006, 10.399], [4.596, 0.166, 9.922], [2.178, 9.585, 12.972], [8.537, 2.273, 9.434], [2.497, 7.604, 7.691], [6.004, 9.987, 10.388], [8.548, 8.969, 5.934], [0.393, 4.509, 6.67], [2.75, 2.278, 13.667], [6.854, 7.806, 7.408], [10.115, 5.268, 9.033], [3.599, 1.37, 9.435], [2.169, 8.138, 12.122], [9.142, 8.653, 8.504], [6.147, 5.694, 6.134], [2.276, 0.732, 5.704], [8.913, 0.657, 7.471], [0.242, 6.438, 11.252], [10.33, 0.14, 5.326], [1.04, 10.452, 12.181], [8.212, 4.478, 7.377], [0.783, 0.862, 10.893], [4.796, 1.503, 5.554], [9.064, 4.319, 11.192], [2.027, 4.667, 6.624], [2.794, 6.58, 10.167], [7.332, 6.893, 12.731], [6.229, 2.435, 10.328], [0.05, 9.358, 8.924], [5.419, 3.654, 9.603], [3.603, 10.359, 12.972], [6.4, 0.141, 11.807], [2.712, 5.284, 17.73], [6.69, 4.342, 6.835], [7.545, 0.778, 5.21], [4.416, 7.71, 5.939], [2.776, 3.269, 6.214], [6.428, 1.771, 11.834], [5.593, 3.934, 7.977], [2.401, 5.958, 5.656], [9.656, 5.201, 7.486], [9.346, 6.672, 6.875], [10.521, 2.24, 11.222], [8.824, 0.057, 5.939], [4.013, 1.332, 13.675], [2.825, 4.276, 16.485], [1.0, 8.379, 9.741], [1.202, 10.078, 6.032], [2.55, 5.073, 8.112], [4.798, 6.534, 8.256], [8.085, 6.513, 10.321], [3.931, 2.961, 9.771], [6.364, 1.635, 5.967], [7.967, 2.196, 12.111], [6.475, 1.238, 7.55], [8.998, 2.727, 10.962], [3.366, 1.736, 6.321], [7.773, 1.135, 8.533], [0.888, 9.844, 7.622], [1.535, 7.389, 10.852], [8.456, 7.984, 7.2], [6.737, 3.186, 5.722], [10.189, 1.388, 17.223], [7.245, 10.379, 9.433], [1.851, 8.677, 5.438], [5.181, 0.379, 20.149], [5.199, 2.042, 24.037], [2.598, 8.649, 18.054], [7.514, 3.86, 17.353], [1.539, 5.326, 19.405], [3.448, 0.893, 24.461], [6.813, 9.706, 20.744], [7.71, 5.698, 17.954], [3.446, 9.959, 22.934], [6.951, 9.958, 22.932], [3.395, 2.787, 16.991], [5.199, 3.295, 22.455], [5.107, 0.562, 18.223], [6.951, 8.585, 24.402], [10.449, 8.584, 24.413], [8.71, 8.547, 22.45], [1.568, 9.175, 14.377], [3.446, 6.146, 24.462], [8.633, 3.432, 19.091], [5.199, 0.57, 22.646], [10.446, 4.704, 22.938], [8.698, 5.822, 22.642], [6.95, 0.893, 24.46], [6.546, 1.88, 20.661], [8.752, 9.18, 20.077], [5.198, 7.292, 24.034], [5.25, 1.952, 16.75], [1.69, 8.546, 22.45], [8.701, 3.297, 22.453], [3.564, 9.679, 20.722], [10.828, 4.879, 13.801], [10.493, 9.665, 20.932], [1.698, 0.573, 22.645], [3.445, 4.706, 22.94], [5.197, 5.82, 22.647], [1.778, 2.066, 20.66], [6.862, 4.785, 20.79], [6.95, 3.334, 24.408], [2.16, 7.075, 20.051], [8.701, 0.573, 22.642], [8.343, 7.281, 19.774], [10.306, 5.812, 18.467], [1.697, 3.295, 22.458], [3.444, 8.585, 24.402], [6.948, 6.144, 24.461], [8.701, 2.04, 24.036], [6.948, 4.706, 22.937], [1.639, 1.64, 17.553], [5.2, 8.545, 22.45], [10.371, 8.727, 18.687], [9.036, 10.052, 15.664], [8.585, 2.101, 20.546], [10.421, 1.816, 21.109], [1.755, 0.578, 19.229], [10.48, 4.873, 20.828], [8.7, 7.292, 24.033], [6.086, 3.701, 15.977], [10.444, 3.332, 24.412], [9.233, 7.33, 17.509], [1.611, 8.993, 19.88], [1.695, 7.293, 24.034], [2.171, 0.102, 16.432], [10.445, 6.141, 24.462], [10.449, 9.954, 22.936], [10.448, 0.889, 24.463], [1.696, 5.821, 22.646], [5.211, 3.508, 20.33], [0.616, 7.713, 16.327], [10.163, 2.14, 14.158], [8.735, 5.366, 19.918], [3.448, 3.335, 24.413], [1.698, 2.039, 24.04], [9.7, 8.003, 13.981], [4.888, 6.379, 12.331], [2.842, 4.486, 12.716], [4.872, 7.205, 20.244], [3.885, 1.936, 20.518], [7.399, 1.514, 16.878], [8.365, 7.173, 15.779], [1.549, 3.19, 19.084], [10.4, 3.627, 14.968], [1.271, 3.561, 16.251], [6.306, 6.683, 11.334], [3.574, 4.716, 20.696], [5.787, 6.323, 15.183], [3.608, 7.959, 15.671], [2.166, 8.723, 16.306], [5.795, 3.342, 18.442], [8.888, 4.061, 15.815], [5.174, 2.18, 12.747], [3.444, 4.887, 15.168], [4.788, 1.038, 15.059], [8.713, 0.601, 19.241], [8.692, 0.286, 17.204], [5.898, 8.357, 10.581], [8.028, 9.151, 17.904]]}, "run_times": ["melt and quench of 2 cells with the learned potential PET-MAD, 64 runs (168 atoms): 2,217 to 6,016 s each on 4 vCPUs (AMD EPYC, Intel Xeon).", "r²SCAN relaxation, 128 runs (168 atoms): 144 to 1,282 s each on 16 vCPUs (AMD EPYC, Intel Xeon).", "HSE06 single point, 4 runs (168 atoms): 447 to 1,241 s each on 16 vCPUs (AMD EPYC, Intel Xeon)."]}